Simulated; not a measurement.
{"formula": "SrMn2O4", "space_group": "Pbcm", "property": "Bader charges", "method": {"name": "r²SCAN+U (U = 1.7 eV on Mn), with Bader's analysis of the density", "program": "our DFT code", "known_error": "In our tests on over 100 crystals, our DFT code's and VASP's mean charges of an element differed by 0.01 e in the median, and by about 0.3 e at most, in perchlorates, where our DFT code's match a calculation with all the electrons."}, "notes": ["Sites are numbered by element in the order of the structure's list, and are given only where an element's atoms differ by 0.05 e or more.", "A Bader charge is not an oxidation state: in a salt it's usually smaller, and in an alloy it also counts how the atoms share the space.", "Our own script averages the atoms' charges, and gives any maximum of the density on a bond between two like atoms of a non-metal or metalloid to those atoms.", "The remaining notes are on the crystal's structure and ground state.", "In our tests on oxides, the gap in r²SCAN with a U missed measured ones by 0.5 eV on average, and was about as often too wide as too narrow.", "r²SCAN+U can choose the wrong magnetic order, or give one to a crystal that really has none."], "caution": "The crystal's structure or ground state is in some doubt; see the notes after the results.", "values": {"mean_charges_e": {"Sr": 1.6, "Mn": 1.76, "O": -1.28}, "charges_of_unlike_sites_e": {"O1": -1.32, "O2": -1.3, "O3": -1.26}, "mean_basin_volumes_Å3": {"Sr": 14.9, "Mn": 8.8, "O": 12.8}}, "structure": {"cell": {"a": 3.313, "b": 10.215, "c": 9.889}, "sites": [["Sr", "4d", 0.1788, 0.1512, 0.25], ["Mn", "8e", 0.2981, 0.6084, 0.5685], ["O", "4c", 0.042, 0.25, 0], ["O", "4d", 0.3069, 0.8293, 0.25], ["O", "8e", 0.3017, 0.524, 0.1032]], "relaxed_in": "r²SCAN+U (U = 1.7 eV on Mn)", "starting_structure": "a guess, made by putting other elements into another crystal's structure, and relaxing or resizing it with learned potentials"}, "ground_state": {"method": "r²SCAN+U", "program": "our DFT code", "energy_above_hull_meV_per_atom": 6, "magnetic_order": "antiferromagnetic"}, "notes_on_the_results": {"notes": ["The remaining notes are on the crystal's structure and ground state.", "In rougher runs, whose k-points may differ, another magnetic order lies only 0.4 meV per Mn above the one that is given, and has a gap in r²SCAN+U that is about 0.4 eV narrower."]}, "run_times": {"this_property": ["Our DFT code, r²SCAN+U single point with Bader charges (56 atoms, 60 k-points, spin-polarised): 56 s on 16 vCPUs (AMD EPYC)."]}}